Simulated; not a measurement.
{"formula": "ZrAsTe", "space_group": "Immm", "property": "electric field gradients and quadrupole couplings", "method": {"name": "r²SCAN", "program": "dft", "known_error": "In our tests on 74 crystals, 83 quadrupole couplings of various elements lay typically 10% from the measured ones, and within 25% four times in five, though small ones can be far off."}, "notes": ["The gradients are for atoms at rest. Vzz is the tensor's principal value of largest size. A coupling is the size of eQVzz/h, for the isotope's tabulated quadrupole moment Q (Stone, IAEA, INDC(NDS)-0833, 2021).", "Spin–orbit coupling is left out, which can move the gradients at and beside Te. In our tests it moved some heavy elements' by next to nothing, and Bi's in Bi₂Se₃ by over half."], "caution": "Some of these results are doubtful; see the notes after them.", "values": {"sites": {"Zr": {"Vzz_1e21_V_per_m2": -4.74, "asymmetry": 0.96, "isotope": "91Zr", "quadrupole_coupling_size_MHz": 20.2, "highest_NQR_line_MHz": 5.37}, "As": {"Vzz_1e21_V_per_m2": 20.6, "asymmetry": 0.17, "Vzz_axis": "along b (towards a neighbouring As)", "isotope": "75As", "quadrupole_coupling_size_MHz": 155, "highest_NQR_line_MHz": 77.7}, "Te": {"Vzz_1e21_V_per_m2": 8.45, "asymmetry": 0.2}}}, "structure": {"cell": {"a": 3.776, "b": 5.709, "c": 13.434}, "sites": [["Zr", "4i", 0, 0, 0.375], ["As", "4g", 0, 0.2837, 0], ["Te", "4j", 0.5, 0, 0.2043]], "relaxed_in": "r²SCAN", "starting_structure": "a calculated one, made by putting other elements into a structure from the Materials Project or the Crystallography Open Database and relaxing it with the learned potential PET-OMat"}, "ground_state": {"method": "r²SCAN", "program": "dft", "energy_above_hull_meV_per_atom": 0, "magnetic_order": "none"}, "notes_on_the_results": {"notes": ["By Löwdin's projections, As's p orbital along the axis of Vzz holds 0.97 electrons, and the two across it 1.29 each on average. These counts move charge from anions to cations, so they compare only between sites with like neighbours, and to about 0.03 electron. In our tests such counts followed large changes of a gradient, but not always those of about 10%.", "At Zr and Te, a coarser mesh of k-points may change the gradient by up to a quarter, or by 0.04 × 10²¹ V/m² where it is small.", "Where the asymmetry is near 1, Vzz's sign and axis say little.", "The remaining notes are on the crystal's structure and ground state.", "Spin–orbit coupling takes the ground state's density of states at the Fermi level from 0.12 to 0.09 per eV per atom."]}, "run_times": {"this_property": ["r²SCAN single point with electric field gradients (6 atoms, 3,000 k-points): 14 s on 16 vCPUs (AMD EPYC).", "r²SCAN single point with electric field gradients (6 atoms, 1,296 k-points): 27 s on 4 vCPUs (AMD EPYC).", "r²SCAN single point (6 atoms, 648 k-points): 22 s on 4 vCPUs (AMD EPYC).", "Together these used 7.0 vCPU-minutes."]}}